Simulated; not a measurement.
{"formula": "Al2S3", "space_group": "C2/m", "property": "band gap", "method": {"name": "HSE06, without phonons or spin–orbit coupling, but for the values that name the coupling", "program": "dft", "known_error": "In our tests on 150 semiconductors to which it gave 1 to 4 eV, HSE06 missed the measured gap by 0.3 eV on average, and was up to about 1 eV too narrow in ionic ones."}, "notes": ["HSE06's band edges were sought on its k-mesh, at points where the ground state's bands lie at or near their edges, and where its own levels pointed to a narrower gap. So a place that symmetry doesn't fix is usually taken from those bands, and is only rough.", "Coordinates of k are in the reciprocal axes of the conventional cell."], "caution": "The crystal's structure or ground state is in some doubt; see the notes after the results.", "structure": {"cell": {"a": 15.358, "b": 3.607, "c": 6.984, "beta": 102.96}, "sites": [["Al", "4i", 0.0874, 0, 0.2994], ["Al", "4i", 0.3389, 0, 0.1828], ["S", "4i", 0.1727, 0, 0.0652], ["S", "4i", 0.1734, 0, 0.6054], ["S", "4i", 0.4998, 0, 0.754]], "relaxed_in": "r²SCAN", "starting_structure": "a calculated one from the Open Quantum Materials Database"}, "values": {"band_gap_eV": 2.65, "gap_type": "indirect", "valence_top_at": "near k = (0.96, 0.09, −0.5)", "conduction_bottom_at": "zone-boundary point k = (0.5, 0.5, 0)", "least_direct_gap_eV": 2.72, "least_direct_gap_at": "zone-boundary point k = (0.5, 0.5, 0)", "band_gap_with_spin_orbit_eV": 2.65}, "measured": ["Measured on Al2S3 (α, P61): band gap 4.1 eV (300 K).", "Measured on Al2S3 (P61): band gap 4.1 eV.", "Measured on Al2S3 (wurtzite): band gap 4.1 eV (298 K)."], "ground_state": {"method": "r²SCAN", "program": "dft", "energy_above_hull_meV_per_atom": 28, "band_gap_eV": 2.13, "magnetic_order": "none"}, "notes_on_the_results": {"notes": ["Spin–orbit coupling doesn't change the gap in r²SCAN on this structure, and so is taken not to change HSE06's.", "The remaining notes are on the crystal's structure and ground state.", "The crystal lies 28 meV per atom above another structure of this formula, one from the Materials Project in space group I4_1/amd."]}, "run_times": {"this_property": ["HSE06 single point with band energies (10 atoms, 64 k-points, bands at 5 k-points): 6 s on 16 vCPUs (AMD EPYC).", "r²SCAN+SOC single point with band energies (10 atoms, 60 k-points, with a search for the band edges over many further k-points): 8 s on 16 vCPUs (Intel Xeon).", "Together these used 3.7 vCPU-minutes.", "Of these, the runs added for a study of the band edges with spin–orbit coupling (methods run: r²SCAN+SOC) used 2.1 vCPU-minutes.", "A calculation may also rest on runs that weren't added for it."]}}